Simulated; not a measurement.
{"formula": "MnTi2S6", "space_group": "C2/m", "property": "refractive index and optical absorption", "method": {"name": "r²SCAN+rVV10 by independent particles, moved to HSE06's gap, without excitons, local fields, phonons or spin–orbit coupling", "program": "dft", "known_error": "We have no test on magnets, and in our tests on 54 other crystals with direct gaps over 1.2 eV, it missed the refractive index measured below the gap by 3% on average."}, "notes": ["HSE06 can hold up moments and open a false gap in a compound that is really a metal, as many with one d electron or a mixed valence are.", "The onsets share the error of HSE06's gap. In our tests on 44 magnetic insulators of 3d metals, HSE06 missed the measured gap, mostly an edge of absorption, by 0.7 eV on average, and was usually too wide.", "The remaining notes are on the crystal's structure and ground state.", "r²SCAN+rVV10 can choose the wrong magnetic order, or give one to a crystal that really has none."], "caution": "Some of these results are doubtful; see the notes after them.", "values": {"refractive_index_at_long_wavelengths": 3.77, "electronic_permittivity": 14.2, "refractive_index_at_589_nm": 3.93, "refractive_index_at_589_nm_by_polarisation": {"at 12° from c": 3.47, "at 29° from a": 4.16, "along b": 4.13}, "birefringence_at_long_wavelengths": 1.213, "birefringence_at_589_nm": 0.688, "abbe_number": null, "onset_of_direct_absorption_at_1_per_μm_eV": 0.96, "onset_above_band_gap_eV": 0.36, "onset_of_direct_absorption_at_10_per_μm_eV": 1.16, "direct_absorption_at_589_nm_per_μm": 34, "efficiency_of_an_ideal_solar_cell_0.5_μm_thick_by_direct_absorption_percent": 15.4}, "structure": {"cell": {"a": 15.184, "b": 3.392, "c": 7.105, "beta": 107.03}, "sites": [["Mn", "2a", 0, 0, 0], ["Ti", "4i", 0.3335, 0, 0.6687], ["S", "4i", 0.1615, 0, 0.0872], ["S", "4i", 0.1671, 0, 0.5748], ["S", "4i", 0.4999, 0, 0.771]], "relaxed_in": "r²SCAN+rVV10", "starting_structure": "a calculated one from the Alexandria database"}, "ground_state": {"method": "r²SCAN+rVV10", "program": "dft", "energy_above_hull_meV_per_atom": 23, "magnetic_order": "antiferromagnetic"}, "notes_on_the_results": {"notes": ["Every transition is moved up by 0.47 eV, which makes the least direct gap 0.67 eV, as in HSE06. The band gap in HSE06 is 0.60 eV, and without phonons nothing is absorbed between the two.", "The transition across r²SCAN+rVV10's least direct gap is forbidden or nearly so: its Kane energy 2|p|²/m is under 0.01 eV. The first transition at that point whose mean Kane energy is 1 eV or more lies 0.39 eV higher.", "Some polarisation reaches 1 per μm at 0.86 eV, and at 1.39 eV all of them do, a spread of 0.53 eV. The first polarisation lies at 53° from c and the last at 35° from c, 88° apart. In between, the strongest absorption falls back to 0.98 per μm, at 0.90 eV.", "Up to 8 eV, the mean ε₂, smoothed by 0.1 eV, has peaks of 15 at 2.4 eV and 11 at 4.5 eV.", "Light of 589 nm lies above the direct gap, so the index there is the real part of a complex one, which we haven't tested and which can change fast with the wavelength. The mean index doesn't rise from 656 nm to 486, where it is 3.86 and 3.07, so it has no Abbe number.", "Sunlight (AM1.5G) offers 62.2 mA/cm² above the band gap of 0.60 eV, of which a film 500 nm thick on a mirror, with no reflection at its front, absorbs 51.1 by direct transitions. With only the radiative loss of a perfect absorber with that gap, a film's efficiency would be 15.4%. That is as uncertain as the absorption near the edge.", "The shift exceeds the gap that it corrects, so the strength of the absorption near the edge is uncertain. Where that absorption is strong, the index is uncertain too, even at long wavelengths. In a magnet one shift for all transitions is crude, and those within an ion's own shell, which colour many such crystals, are missing. Local fields would lower the index and the absorption most for light polarised perpendicular to its layers. In our tests on four layered semiconductors, that index less the one within the layers was 0.2 to 0.6 too high, so a large birefringence may be half the real one, and a small one many times too small or of the wrong sign.", "The remaining notes are on the crystal's structure and ground state.", "Calculated moments can open a gap as narrow as this crystal's in one that is really a metal, as r²SCAN's do in TaSe₂, though a real gap may also be wider."]}, "run_times": {"this_property": ["HSE06 single point with band energies, 2 runs (18 atoms, 24 k-points, bands at 4 k-points, spin-polarised): 32 to 42 s each on 16 vCPUs (AMD EPYC).", "PBEsol+U single point, 6 runs (18 atoms, 12 k-points, spin-polarised): 6 to 18 s each on 4 vCPUs (AMD EPYC), summing to 74 s.", "PBEsol+U search for the lowest filling of the orbitals (18 atoms, 12 k-points, spin-polarised, light settings): 9 s on 4 vCPUs (AMD EPYC).", "HSE06 single point with band energies (18 atoms, 24 k-points, bands at 5 k-points, spin-polarised): 52 s on 16 vCPUs (AMD EPYC).", "r²SCAN+rVV10 single point with independent-particle optics (18 atoms, 320 k-points, 173 bands, k·p interpolation between the k-points, spin-polarised): 2.1 min on 16 vCPUs (AMD EPYC).", "r²SCAN+rVV10 single point with independent-particle optics (18 atoms, 320 k-points, 1 k-point for the optics, 52 empty bands, spin-polarised): 58 s on 16 vCPUs (AMD EPYC).", "Together these used 89 vCPU-minutes."]}}